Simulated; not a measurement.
{"formula": "SrPd2GaAs", "space_group": "P4/nmm", "property": "optical response and colour of a metal", "method": {"name": "r²SCAN", "program": "dft", "known_error": "In our tests on 21 metals, its reflectance near 633 nm missed the measured one by 4 percentage points in the median, but by 19 to 28 in copper, TiN and AuAl₂, and in an earlier test by 38 in VN."}, "notes": ["The spectrum is that of independent particles, without local fields or spin–orbit coupling. The free electrons' damping isn't calculated, but taken as 0.1 eV. The transitions between bands are smeared by 0.1 eV, and their lifetimes, which would smooth peaks and dips, are left out.", "A reflectance is a flat surface's at normal incidence, and the colour is that of its mirror reflection in daylight. They and ε are means over polarisations. The film is free-standing and has that mean ε, and the sunlight is AM1.5G. The sphere is far smaller than the wavelength, and a value for a range is a mean over photon energy.", "The lowest plasmon is taken as the first energy at which ε₁ rises through zero with an ε₂ under 2, or under 5 if that zero is sharp. The strongest peak of energy loss can lie far higher. Over 8 eV ε₁ often grazes zero, so the plasmon can be many eV wide, and another zero could have counted. Its energy hasn't been tested against measurement."], "structure": {"origin_choice": 2, "cell": {"a": 4.33, "c": 10.542}, "sites": [["Sr", "2c", 0.25, 0.25, 0.2421], ["Pd", "2a", 0.75, 0.25, 0], ["Pd", "2c", 0.25, 0.25, 0.6282], ["Ga", "2b", 0.75, 0.25, 0.5], ["As", "2c", 0.25, 0.25, 0.8678]], "relaxed_in": "r²SCAN", "starting_structure": "a calculated one from the Open Quantum Materials Database"}, "values": {"unscreened_plasma_energy_of_free_electrons_eV": 4.77, "least_unscreened_plasma_energy_over_polarisations_eV": 4.21, "polarisation_of_plasmon_and_onset": "across c", "lowest_plasmon_eV": 13.61, "interband_onset_eV": null, "reflectance_percent": {"450 nm": 37, "550 nm": 55, "633 nm": 67, "650 nm": 68}, "permittivity_at_633_nm": {"ε1": -8.0, "ε2": 7.2}, "interband_ε2": {"0.5 eV": 73, "0.75 eV": 36, "1 eV": 23, "1.25 eV": 19, "1.5 eV": 12, "2 eV": 6.4, "3 eV": 5.7, "5 eV": 5.4}, "plasmonic_quality_−ε1/ε2_at_633_nm": 1.1, "colour_CIELAB": {"L*": 80, "a*": 1, "b*": 19, "C*": 19}, "sunlight_absorbed_by_an_opaque_piece_percent": 36, "daylight_through_a_10_nm_film_percent": 51, "width_of_hyperbolic_range_eV": 0.0, "absorption_of_a_small_sphere_in_water_um2_per_um3": {"400 to 700 nm": 34, "700 to 1350 nm": 6.0}, "mean_interband_ε2_from_800_to_2500_nm": 29}, "ground_state": {"method": "r²SCAN", "program": "dft", "energy_above_hull_meV_per_atom": 97, "magnetic_order": "none"}, "notes_on_the_results": {"notes": ["The free electrons' plasma energy is 4.77 eV (5.0 across c and 4.2 along c). The plasmon is given for light polarised across c, where the crystal conducts best. That polarisation's ε₁ first rises through zero at 3.06 eV, but with an ε₂ of 6.8 that is too damped to count as a plasmon. The lowest zero that is sharp, or has little loss, is the plasmon at 13.61 eV. By axis, the lowest plasmons are: none under 8 eV (a zero at 3.06 eV is too damped) across c and 2.82 eV along c.", "For light polarised across c, the ε₂ of the transitions between bands is already over 1 at 0.3 eV, the lowest energy that is looked at, so no onset is given. A clear window, in which it stays under 1 just above the plasmon, is looked for only where the plasmon lies under 5 eV.", "At 633 nm, by axis, ε is −5.9 + 8.5i across c and −12 + 4.5i along c. Depending on the polarisation, it reflects 59% across c and 83% along c, a contrast of 25 points by the unrounded values.", "Between 0.5 and 5 eV, a small sphere of it in water absorbs with its most prominent peak at 2.54 eV, where its cross-section for each volume is 57 μm² per μm³ and ε is −3.3 + 2.4i for the polarisation that absorbs most. The sphere's plasmon needs ε₁ near −3.5 and a small ε₂.", "From 5.42 eV to 6.14 eV, ε₁ is negative for one polarisation and positive for another, and that is the widest of several such stretches. But to count as hyperbolic it has to be larger in size than ε₂ in both, and no such range is 0.05 eV wide. Within that stretch it comes nearest at 5.84 eV, where ε is 0.88 + 4.7i across c and −0.92 + 4.9i along c."]}, "run_times": {"this_property": ["r²SCAN single point with independent-particle optics (10 atoms, 294 k-points, 147-point k-mesh for the optics, 166 bands, k·p interpolation between the k-points): 57 s on 4 vCPUs (AMD EPYC)."]}}